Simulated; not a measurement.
{"film": "Cu", "face": "Cu(111)", "precursor": "Cu(acac)2", "co_reactants": ["H2O2"], "abbreviations": {"Hacac": "acetylacetone (enol), C5H8O2", "acac": "acetylacetonate, C5H7O2"}, "about": "A calculated cycle of thermal atomic layer deposition (ALD), in growth on one face of the film itself, so it says nothing of nucleation on another material. Its values are calculated, and use a measurement only where they say so. The precursor and the process may never have been tried, and volatility wasn't calculated. * marks an adsorbed species, (g) a gas and (s) a solid. Formulas show which atoms are joined, and no multiple bonds.", "caveat": "In rev-vdW-DF2's tests of this slab with Cl, CO and an adatom, a finer k-mesh than the energies' moved an energy of adsorption by up to 0.02 eV (1.4%), a wider cell (where the site was the same) by 0.03 eV (2.2%), and more held layers by 0.04 eV (3.0%), where the percentages are of those energies' mean size.", "series": ["Thermal ALD on Cu(111) with H2O2, in which the metal's precursor changes", "Thermal ALD on Cu(111) from Cu(acac)2, in which the co-reactant changes", "Thermal ALD from Cu(acac)2 and H2O2, in which the film or its face changes"], "conditions": "Cu(acac)2 at 10 Pa for 2 s, then H2O2 at 100 Pa for 10 s, each followed by 5 s in vacuum.", "method": {"slab": "The slab was cut from the crystal at rev-vdW-DF2's lattice (a = 3.608 Å), and is 6.2 Å thick, with its lowest 50% of atoms held.", "dft": "Plane-wave PAW DFT in our DFT code. Each adsorbed fragment and each step was calculated alone on a slab about 11 to 14 Å wide. Learned potentials proposed poses and paths, and rev-vdW-DF2 gave the structures and the adsorbates' harmonic vibrations. r²SCAN+rVV10, optB88-vdW and RPBE are single points on those. optB88-vdW is close kin to rev-vdW-DF2, so their agreement shows little. RPBE has no dispersion, and can leave a molecule unbound on those structures, which acts as a false barrier to its landing, so its kinetics means little for bulky precursors.", "network": "The steps were listed by rule: the loss of each ligand, the scissions of small fragments, chosen transfers of H and of ligands, and the ways to volatile products. A step outside that list may be faster. A metal complex or silane that any of our cycles doses is taken only in the pose in which it lands, even where a step makes it on the face. Some have a form that is lower by 0.2 to about 2 eV, so such a step can be far too slow. A larger ligand breaks down only by the one or two routes that a rough search with the learned potential PET-MAD found easiest, and takes H in one order. That choice matters: for one Ru precursor, adding other cycles' carbon fragments cut the growth 7 to 600 times, and the precursor's own deposition thousands of times.", "rates": "Harmonic transition-state theory, on the adsorbates' own modes less a saddle's lowest, with those under 50 cm⁻¹ raised to that, and ideal gases with their full entropy. There's no tunnelling, and equivalent paths count once. Diffusion and a molecule's landing in its adsorbed state are assumed to have no barrier. An atom joins or leaves a solid, with no barrier, as a bare adatom. On a flat face a lone one usually lies well above the solid, so the last ligand may leave more easily at a real step or island. A metal atom can also do so with one of the face's O, as at a kink, and in a further run with one halogen. Either can give etching, which may or may not be real. Where DFT's layers of a compound film's own elements, or of Al or Zn, gather into islands, atoms also pass straight between those and the solids, which can speed etching as well as growth, though a step's values are a lone adatom's. Other atoms first have to leave theirs.", "simulation": "Our own mean-field rate equations, with 15 sites a nm² and nothing fitted to measurements, ran from the clean face for up to 100 cycles. Residues can go on building up for thousands, so even a growth that isn't marked as still changing may later fall, or stop. By-products never return, one with a metal, Si or B but no C or H leaves no faster than its vapour pressure in that functional allows (where it isn't also a reactant, and the calculated solids and 100 Pa of O2 can make it up; RPBE's is often many powers of ten above the others', and can give false etching), and the face keeps its structure. In a cycle, residues stay on top and block the face, and a solid that their chemical potentials favour is only noted. The precursor was also run by itself, on the steps that all its cycles on this face share, and once more with its metal's carbides, nitrides, oxides and phosphides free to grow and one atomic layer of the film within reach. Any carbon of its own can also become graphite, with no barrier, in a third such run, and in no other. In those three its own O, and its N except on a nitride, are crowded as its other fragments are. No other solid has a surface of its own, so the model can miss the growth of an oxide that ends a real window. The cycles ended sooner only where they repeated exactly, or were very slow to integrate. Any others are marked as still changing if their deposit varied by over 5% plus 0.005 atoms a nm² in the last 30, unless they swing. A swing's mean can depend on the time steps. Bare foreign adatoms that are under 1e-20 a site name no solid, unless the face also holds islands of them, or bare carbon chains.", "crowding": "A fragment's binding weakens as in DFT's layers of it, or of one with the same two or more atoms other than H, and steeply beyond the densest, which a small cell can make too sharp for a large ligand. Any other, and NH3, is raised by the layer's spreading pressure times its van der Waals footprint, and if it's volatile by at most its binding. Any attraction in DFT's layers is left out, unless single atoms gather into islands. A gas with a calculated vapour pressure counts as volatile above 1e-4 Pa, a sharp switch that can itself start or stop the growth. Only this cycle's own layers lend their curves, so another cycle on this face may crowd the same fragment differently. A molecule that may lie on top of the layer takes almost no room, so one that evaporates slowly can pile up past a layer. A metal complex's saddle is raised as its reactants are, and any other by the mean of its two sides. There are no hydrogen bonds between unlike species, so NH3 and H2O are hindered too much. In 5678 of our rev-vdW-DF2 calculations of a fragment or a saddle in a layer of another, made after this rule was chosen, the mean rise was 0.52 eV, and 0.80 eV by this rule, whose mean error was 0.50 eV (77% of the rises' mean size). 40% of those layers were of O, CO, Cl or F, and 75% on pure metals. A full layer can jam, since a step's products need their whole size in it, which can give a false lack of growth. Growth can be very sensitive to those sizes: making one residue 7% smaller cut one cycle's a hundredfold, and giving fragments that differ only in H their own sizes, in place of one, moved some onsets by over 200 K, in several functionals alike. The model also assumes that H crowds only H, that bare metal atoms crowd only each other, that a co-reactant's own O, N, halogen, Si, B, Al or Zn species crowd only each other (but for O beside a halide or oxide precursor), and that all the rest crowd each other. In DFT's layers those groups do crowd each other. The assumption stands in for a real layer's defects and for reactions on top of it, so the groups' amounts can add up to more than a real face holds. One further run has a single group. Where a layer was calculated in two cells, and its lone fragment binds more strongly in the wider one than in the narrower, that gain is left out, as is any smaller repulsion."}, "checks_against_measurements": ["This model missed our pass mark against published processes (70% of each outcome right, and temperatures within 50 K, better than guessing their median and 75% in order). So did an earlier version, whose cases guided its changes. It ran at its own doses, on flat faces, and is fitted to no case, but wasn't built blind to any. Growth counted, self-limited or not, at any temperature that the paper tried, unless one foreign solid stayed favoured. The figures are rev-vdW-DF2's. Its new cases are too few for a pass. Of 6 processes that grew the metal, it grew it in 3, but all of those are just old cases with one more dose. In 6 that grew an oxide or a nitride, it grew no metal, but nothing else either. For 7 precursors, its temperatures of decomposition were a mean 219 K from the published ones (42% of the absolute temperature; +162 K with its sign), or 120 K (23%; +40 K) if their carbon can become graphite, against 85 K for guessing their median. Many of the published ones are only upper bounds, and one is disputed. On the old cases, which are no test of the changes, it grew the metal in 19 of the 24 that did (RPBE in 4, and rev-vdW-DF2 in 2 if every adsorbate crowds every other), and wrongly in 3 of the 11 that didn't. It was off by 78 K (16%; +58 K) in 18 lowest reported temperatures of growth, against 47 K for guessing, and by 267 K (50%; +255 K) in 8 of decomposition, or 126 K (24%; +37 K) with graphite, against 86 K. Temperatures outside 50 to 650 °C count as those ends, and without graphite 9 of the 15 precursors didn't decompose below 650 °C. Most of the processes that grew the metal burn the ligands of Ru, Rh or Ir, and none confirms the model's growth from a chloride, or of a silicide or an aluminide.", "The model also missed our pass mark on published processes for Co, Cu, Ni, Pt, W and four nitrides, with no silicide or aluminide among them. They were listed beforehand, but the model was then changed after runs on closely related cycles, and a few weren't calculated. In rev-vdW-DF2 it grew the metal in 13 of 15 that did (7 if every adsorbate crowds every other, and 4 in RPBE), though two of those were only a Cu precursor's own decomposition. The count stayed at 13 until more of nitrogen's steps were added, which made it 14, but that came after these results had been seen, so the gain is no test. It grew the metal in just 2 of 12 more that had been set aside as poorer tests. It grew a conducting nitride in 2 of 10 that did, and only from 450 °C. Of 28 that gave an oxide, another nitride or nothing, it wrongly grew the conductor in 11 (4 with that crowding), and nothing in 14. With O₂ or O₃ as the only co-reactant, all 12 processes of Co, Cu, Ni and W really gave oxides, but it gave the metal in 7. It was off by a mean 122 K (23% of the absolute temperature; +89 K with its sign) in 11 lowest reported temperatures of growth, most of all on the nitrides, against 79 K for guessing their median. In 11 temperatures of decomposition, many only bounds and none on Cu or Ni, it was off by 264 K (51%; +264 K), or 135 K (26%; +84 K) with graphite, against 66 K. Those figures count as 650 °C the 2 that didn't grow below that, and the 7 that didn't decompose (1 with graphite).", "Against the tabulated enthalpies of 26 whole reactions of 12 precursors (halides, carbonyls and RuO₄), for each molecule of precursor, the mean absolute error was 1.57 eV (47% of the mean size) in rev-vdW-DF2, 1.59 (47%) in r²SCAN+rVV10, 1.94 (57%) in optB88-vdW and 1.76 (52%) in RPBE. Every one was too far uphill in every method, so the methods' spread doesn't show this error. VASP repeated three of them in all but RPBE, and was a further 0.05 to 0.36 eV uphill (2% to 13% of the error). In rev-vdW-DF2, 93 differences between them of over 0.3 eV (5.1 on average) were 15% off, and 95% had the right sign. So rev-vdW-DF2 missed our pass mark (0.5 eV and 15%). For 3 that burn two precursors' ligands, the mean absolute error was 5.53 eV (8.9% of the mean size) in rev-vdW-DF2, 4.46 (7.1%) in r²SCAN+rVV10, 5.67 (9.1%) in optB88-vdW and 4.88 (7.8%) in RPBE. So rev-vdW-DF2 missed our pass mark (the same).", "Against 15 barriers of small molecules on Ru, Rh, Ir and NiAl, derived from measurements (three are those of functionals that match molecular beams, one of them RPBE), the mean absolute error was 0.41 eV (46% of the mean size) in rev-vdW-DF2, 0.50 (55%) in r²SCAN+rVV10, 0.35 (39%) in optB88-vdW and 0.16 (18%) in RPBE. On average rev-vdW-DF2 put the 7 from the gas 0.56 eV (77%) too low, the 5 splittings on the surface 0.29 eV (31%) too low and the 3 recombinations 0.28 eV (22%) too high. In rev-vdW-DF2, 29 differences between them of over 0.2 eV (0.87 on average) were 58% off, and 86% had the right sign. So rev-vdW-DF2 missed our pass mark (0.2 eV and 25%, with differences under 50% off and 85% right in sign). RPBE met it. Trends between faces are barely tested. No measured case had a halogen, a precursor or a large ligand, or was on Mo or a silicide.", "Against 9 binding energies of H, O and small molecules on Ru, Rh and Ir, derived from measurements, the mean absolute error was 0.33 eV (29% of the mean size) in rev-vdW-DF2, 0.49 (43%) in r²SCAN+rVV10, 0.33 (29%) in optB88-vdW and 0.29 (25%) in RPBE. In rev-vdW-DF2, all of them were too strong. RPBE's error is mostly that of NH₃ and two alkanes, which it binds too weakly or not at all. In rev-vdW-DF2, 7 differences between them of over 0.2 eV (0.61 on average) were 25% off, and 100% had the right sign. So rev-vdW-DF2 missed our pass mark (0.2 eV and 25%, with differences under 50% off and 85% right in sign). Trends between faces are barely tested. No measured case had a halogen, a precursor or a large ligand, or was on Mo or a compound."], "this_network": {"fragments": 84, "steps": {"with a saddle": 158, "with no saddle on their lowest proposed path": 1, "with an estimated top": 1}, "layers": 11}, "how_steps_are_given": "Each functional's list is the reaction energy and the barrier (electronic, in eV), and log10 of the rate constant per second at 200, 300 and 400 °C. All are for the bare face, and count from reactants that lie apart, so crowding changes them. A rate is the constant times each reactant's coverage, and a landing's is for one site at its dose's pressure. The bonds and the prefactor are rev-vdW-DF2's, and the prefactor goes with the electronic barrier at 300 °C. The lists of fastest steps rank only scissions, chosen transfers and desorption, and not additions or most other reverse steps, which may be faster.", "cycle": {"simulation": "rev-vdW-DF2's at 250 °C", "outcome": "self-limited growth", "its last cycle's balance for each Cu atom, to two figures, without traces but with side reactions, which an endless supply of gas can make huge": "Cu(acac)2(g) + 7.8 H2O2(g) → Cu(s) + 0.34 Hacac(g) + 0.4 CH3C(O)CHCO(g) + 0.2 CH3CCH(g) + 1.1 CH2CO(g) + 2.5 CO2(g) + 0.13 C2H2(g) + 1.1 CO(g) + 11 H2O(g)", "route": "One closed route along that cycle's net flows, for one unit of Cu. Others run beside it, so its net reaction needn't be the balance.", "net": {"reaction": "Cu(acac)2(g) + 15 H2O2(g) → Cu(s) + 2 CH2CO(g) + 6 CO2(g) + 20 H2O(g)", "electronic energy, and free energy at 200, 300 and 400 °C with each gas at 1 bar, in eV": {"rev-vdW-DF2": [-43.85, -52.45, -54.12, -55.75], "r²SCAN+rVV10": [-45.01, -53.61, -55.28, -56.91], "optB88-vdW": [-43.66, -52.26, -53.93, -55.56], "RPBE": [-45.77, -54.38, -56.05, -57.68]}, "agreement": "The functionals agree on the sign at 300 °C, where they differ by up to 2.12 eV, or 4% of its mean size.", "by_other_methods": {"about": "Enthalpy at 298 K, partly from measurement. The gases and the solid's free atoms are in each method, in Gaussians, with rev-vdW-DF2's vibrations. The atoms condense by their elements' measured enthalpies of sublimation (CRC Handbook, 2000), and a compound forms from its elements in rev-vdW-DF2. It has no spin–orbit coupling, whose lowering of a heavy atom would put deposition further downhill. No rate or simulation uses it. Against the tabulated enthalpies of 12 reductions of gaseous halides and oxides by H₂, the mean absolute error was 0.46 eV (20% of the mean size) in ωB97M-V, 0.55 (23%) in ωB97M(2) and 0.35 (15%) in CCSD(T). So ωB97M-V missed our pass mark (0.5 eV and 15%). On the 26 reactions by which the slabs' methods were checked, the mean absolute error was 0.72 eV (21% of the mean size) in ωB97M-V, 0.85 (25%) in ωB97M(2) and 0.32 (9.4%) in CCSD(T). On the 3 that burn ligands, the mean absolute error was 1.68 eV (2.7% of the mean size) in ωB97M-V, 1.68 (2.7%) in ωB97M(2) and 0.32 (2.1%) in CCSD(T) (on the 1 that gave a value). No scored case had Rh or Ir.", "enthalpy_at_25_°C_eV": {"ωB97M-V": -46.58, "ωB97M(2)": -47.51}}}, "doses": [{"dose": "Cu(acac)2", "sum": "Cu(acac)2(g) → Cu(s) + 2 CH2CO(g) + 2 CH3CC* + 2 H2O(g)", "steps": [{"step": "Cu(acac)2(g) → Cu(acac)2*", "rev-vdW-DF2": [-1.55, 0.0, 3.7, 3.7, 3.6], "r²SCAN+rVV10": [-2.0, 0.0, 3.7, 3.7, 3.6], "optB88-vdW": [-1.8, 0.0, 3.7, 3.7, 3.6], "RPBE": [0.94, 0.94, -11.4, -9.6, -8.2]}, {"step": "Cu(acac)2* → Cu(acac)* + acac*", "rev-vdW-DF2": [-0.04, 0.1, 11.4, 11.6, 11.7], "r²SCAN+rVV10": [-0.05, 0.1, 11.4, 11.6, 11.8], "optB88-vdW": [0.02, 0.11, 11.3, 11.5, 11.7], "RPBE": [-0.54, 0.0, 13.0, 13.1, 13.1], "bonds_at_the_saddle": "Cu–O 2.41 Å", "log10_prefactor": 12.5}, {"step": "Cu(acac)* → Cu* + acac*", "rev-vdW-DF2": [0.57, 0.67, 5.7, 7.0, 7.8], "r²SCAN+rVV10": [0.52, 0.65, 5.9, 7.1, 7.9], "optB88-vdW": [0.53, 0.62, 6.3, 7.4, 8.2], "RPBE": [0.96, 1.08, 1.3, 3.3, 4.7], "bonds_at_the_saddle": "Cu–O 2.54 Å", "log10_prefactor": 12.8}, {"step": "Cu* → Cu(s)", "reaction_energy_eV": {"rev-vdW-DF2": -0.81, "r²SCAN+rVV10": -0.97, "optB88-vdW": -0.76, "RPBE": -0.7}}, {"step": "CH3C(O)CHC(CH2)O* → CH3C(CH)O* + CH2CO*", "times": "2", "rev-vdW-DF2": [1.32, 1.32, 0.9, 3.3, 5.0], "r²SCAN+rVV10": [1.51, 1.53, -1.4, 1.4, 3.3], "optB88-vdW": [1.31, 1.31, 1.2, 3.5, 5.2], "RPBE": [0.72, 0.98, 4.5, 6.2, 7.5], "bonds_at_the_saddle": "C–C 2.54 Å", "log10_prefactor": 14.9}, {"step": "CH3C(CH)O* → CH3C(C)O* + H*", "times": "2", "rev-vdW-DF2": [0.83, 1.45, -0.7, 1.8, 3.5], "r²SCAN+rVV10": [0.8, 1.48, -1.0, 1.5, 3.3], "optB88-vdW": [0.87, 1.5, -1.2, 1.3, 3.1], "RPBE": [0.86, 1.53, -1.5, 1.1, 2.9], "bonds_at_the_saddle": "C–H 1.86 Å", "log10_prefactor": 14.5}, {"step": "CH3C(C)O* → CH3CC* + O*", "times": "2", "rev-vdW-DF2": [0.29, 1.14, 0.8, 2.9, 4.3], "r²SCAN+rVV10": [0.09, 1.06, 1.7, 3.6, 5.0], "optB88-vdW": [0.25, 1.13, 1.0, 3.0, 4.5], "RPBE": [0.43, 1.39, -1.8, 0.7, 2.5], "bonds_at_the_saddle": "C–O 1.89 Å", "log10_prefactor": 12.9}, {"step": "CH2CO* → CH2CO(g)", "times": "2", "rev-vdW-DF2": [0.39, 0.39, 12.1, 12.6, 13.0], "r²SCAN+rVV10": [0.55, 0.55, 10.4, 11.2, 11.8], "optB88-vdW": [0.42, 0.42, 11.7, 12.3, 12.7], "RPBE": [-0.16, 0.0, 13.0, 13.1, 13.1], "log10_prefactor": 16.0}, {"step": "acac* + O* → CH3C(O)CHC(CH2)O* + OH*", "times": "2", "rev-vdW-DF2": [-0.13, 0.46, 8.0, 8.6, 9.1], "r²SCAN+rVV10": [-0.33, 0.42, 8.5, 9.0, 9.4], "optB88-vdW": [-0.01, 0.51, 7.5, 8.2, 8.7], "RPBE": [0.37, 0.72, 5.2, 6.3, 7.1], "bonds_at_the_saddle": "C–H 1.44 Å, H–O 1.20 Å", "log10_prefactor": 12.7}, {"step": "2 OH* → H2O* + O*", "times": "2", "rev-vdW-DF2": [0.55, 0.55, 8.4, 9.3, 9.9], "r²SCAN+rVV10": [0.78, 0.78, 5.9, 7.5, 8.5], "optB88-vdW": [0.56, 0.56, 8.3, 9.3, 9.8], "RPBE": [0.26, 0.34, 10.2, 10.7, 11.0], "bonds_at_the_saddle": "O–H 1.38 Å, H–O 1.11 Å", "log10_prefactor": 14.2}, {"step": "H2O* → H2O(g)", "times": "2", "rev-vdW-DF2": [0.31, 0.31, 11.7, 12.1, 12.3], "r²SCAN+rVV10": [0.44, 0.44, 10.2, 10.8, 11.3], "optB88-vdW": [0.32, 0.32, 11.5, 11.9, 12.2], "RPBE": [-0.04, 0.0, 13.0, 13.1, 13.1], "log10_prefactor": 14.8}, {"step": "CH3CC* + O* → CH2CC* + OH*", "times": "2", "rev-vdW-DF2": [0.11, 0.53, 7.7, 8.5, 9.0], "r²SCAN+rVV10": [-0.05, 0.58, 7.2, 8.0, 8.6], "optB88-vdW": [0.18, 0.57, 7.3, 8.1, 8.7], "RPBE": [0.39, 0.64, 6.6, 7.5, 8.2], "bonds_at_the_saddle": "C–H 1.46 Å, H–O 1.18 Å", "log10_prefactor": 13.1}, {"step": "CH2CC* + H* → CH3CC*", "times": "2", "rev-vdW-DF2": [-0.68, 0.71, 6.3, 7.6, 8.5], "r²SCAN+rVV10": [-0.45, 0.81, 5.2, 6.7, 7.7], "optB88-vdW": [-0.76, 0.73, 6.0, 7.3, 8.3], "RPBE": [-0.97, 0.73, 6.0, 7.4, 8.3], "bonds_at_the_saddle": "C–H 1.72 Å", "log10_prefactor": 13.8}]}, {"dose": "H2O2", "sum": "2 CH3CC* + 15 H2O2(g) → 6 CO2(g) + 18 H2O(g)", "steps": [{"step": "H2O2(g) → H2O2*", "times": "15", "rev-vdW-DF2": [-0.38, 0.0, 5.1, 5.1, 5.1], "r²SCAN+rVV10": [-0.54, 0.0, 5.1, 5.1, 5.1], "optB88-vdW": [-0.42, 0.0, 5.1, 5.1, 5.1], "RPBE": [0.07, 0.07, 1.9, 2.2, 2.5]}, {"step": "H2O2* → 2 OH*", "times": "15", "rev-vdW-DF2": [-3.24, 0.08, 11.9, 12.0, 12.1], "r²SCAN+rVV10": [-3.82, 0.05, 12.1, 12.2, 12.3], "optB88-vdW": [-3.26, 0.07, 11.9, 12.0, 12.1], "RPBE": [-2.69, 0.2, 10.6, 10.9, 11.2], "bonds_at_the_saddle": "O–O 1.53 Å", "log10_prefactor": 12.7}, {"step": "2 OH* → H2O* + O*", "times": "18", "values": "as above"}, {"step": "CH3CC* + O* → CH2CC* + OH*", "times": "2", "values": "as above"}, {"step": "CH2CC* + O* → CCCH2O*", "times": "2", "rev-vdW-DF2": [-0.21, 0.59, 7.1, 8.2, 9.0], "r²SCAN+rVV10": [-0.05, 0.86, 4.2, 5.8, 7.0], "optB88-vdW": [-0.23, 0.53, 7.7, 8.7, 9.4], "RPBE": [-0.28, 0.51, 7.9, 8.9, 9.5], "bonds_at_the_saddle": "C–O 2.12 Å", "log10_prefactor": 13.4}, {"step": "CCCH2O* + O* → CCCHO* + OH*", "times": "2", "rev-vdW-DF2": [-0.34, 0.77, 5.9, 7.1, 7.9], "r²SCAN+rVV10": [-0.25, 0.92, 4.3, 5.8, 6.9], "optB88-vdW": [-0.33, 0.81, 5.4, 6.7, 7.6], "RPBE": [-0.46, 0.81, 5.5, 6.8, 7.7], "bonds_at_the_saddle": "C–H 1.33 Å, H–O 1.32 Å", "log10_prefactor": 13.9}, {"step": "CCCHO* + O* → CCCO* + OH*", "times": "2", "rev-vdW-DF2": [-0.31, 0.82, 5.5, 6.8, 7.8], "r²SCAN+rVV10": [-0.13, 1.07, 2.9, 4.7, 5.9], "optB88-vdW": [-0.29, 0.85, 5.3, 6.6, 7.6], "RPBE": [-0.67, 0.6, 7.9, 8.8, 9.4], "bonds_at_the_saddle": "C–H 1.35 Å, H–O 1.27 Å", "log10_prefactor": 14.1}, {"step": "CCCO* → C2* + CO*", "times": "2", "rev-vdW-DF2": [0.08, 1.01, 2.4, 4.1, 5.4], "r²SCAN+rVV10": [-0.35, 0.74, 5.2, 6.5, 7.4], "optB88-vdW": [0.14, 1.06, 1.8, 3.7, 5.0], "RPBE": [0.49, 1.39, -1.6, 0.8, 2.6], "bonds_at_the_saddle": "C–C 1.80 Å", "log10_prefactor": 13.0}, {"step": "C2* + O* → CCO*", "times": "2", "rev-vdW-DF2": [-1.55, 1.54, -3.0, -0.2, 1.8], "r²SCAN+rVV10": [-1.17, 1.84, -6.2, -2.8, -0.4], "optB88-vdW": [-1.55, 1.54, -3.0, -0.2, 1.8], "RPBE": [-2.01, 1.5, -2.5, 0.2, 2.2], "bonds_at_the_saddle": "C–O 1.82 Å", "log10_prefactor": 13.4}, {"step": "CCO* + O* → CC(O)O*", "times": "2", "rev-vdW-DF2": [0.86, 1.18, 0.2, 2.4, 3.9], "r²SCAN+rVV10": [1.08, 1.3, -1.1, 1.3, 3.0], "optB88-vdW": [0.9, 1.21, -0.1, 2.1, 3.6], "RPBE": [0.78, 1.28, -0.9, 1.5, 3.1], "bonds_at_the_saddle": "C–O 1.79 Å", "log10_prefactor": 12.8}, {"step": "CC(O)O* → CO2* + C*", "times": "2", "rev-vdW-DF2": [0.43, 0.76, 5.6, 7.0, 8.0], "r²SCAN+rVV10": [0.47, 0.78, 5.4, 6.9, 7.9], "optB88-vdW": [0.41, 0.75, 5.7, 7.1, 8.1], "RPBE": [0.1, 0.69, 6.3, 7.6, 8.5], "bonds_at_the_saddle": "C–C 2.13 Å", "log10_prefactor": 13.7}, {"step": "H2O* → H2O(g)", "times": "18", "values": "as above"}, {"step": "C* + O* → CO*", "times": "2", "rev-vdW-DF2": [-2.74, 0.99, 3.0, 4.8, 6.1], "r²SCAN+rVV10": [-2.49, 1.15, 1.2, 3.3, 4.8], "optB88-vdW": [-2.74, 0.99, 3.0, 4.8, 6.1], "RPBE": [-3.07, 0.97, 3.2, 5.0, 6.2], "bonds_at_the_saddle": "C–O 2.02 Å", "log10_prefactor": 13.5}, {"step": "CO* + O* → CO2*", "times": "4", "rev-vdW-DF2": [-0.66, 0.68, 6.0, 7.2, 8.1], "r²SCAN+rVV10": [-0.32, 0.81, 4.6, 6.1, 7.1], "optB88-vdW": [-0.69, 0.65, 6.3, 7.5, 8.3], "RPBE": [-1.24, 0.62, 6.6, 7.7, 8.6], "bonds_at_the_saddle": "C–O 1.73 Å", "log10_prefactor": 13.2}, {"step": "CO2* → CO2(g)", "times": "6", "rev-vdW-DF2": [0.14, 0.14, 12.6, 12.7, 12.8], "r²SCAN+rVV10": [0.21, 0.21, 11.9, 12.1, 12.2], "optB88-vdW": [0.19, 0.19, 12.1, 12.3, 12.4], "RPBE": [-0.08, 0.0, 13.0, 13.1, 13.1], "log10_prefactor": 14.0}]}]}, "competing_reactions": {"fastest_steps_of_each_reactant_and_ligand": {"Cu(acac)2*": [{"step": "Cu(acac)2* → Cu(acac)* + acac*", "values": "as above"}, {"step": "Cu(acac)2* + O* → Cu(CH3C(O)CHC(CH2)O)(acac)* + OH*", "rev-vdW-DF2": [-0.4, 0.4, 9.1, 9.6, 10.0], "r²SCAN+rVV10": [-0.64, 0.38, 9.3, 9.7, 10.1], "optB88-vdW": [-0.31, 0.46, 8.5, 9.1, 9.5], "RPBE": [0.02, 0.58, 7.3, 8.1, 8.7], "bonds_at_the_saddle": "C–H 1.43 Å, H–O 1.19 Å", "log10_prefactor": 13.1}, {"step": "Cu(acac)2* + H* → Cu(acac)* + Hacac*", "note": "Its top is the highest of several saddles.", "rev-vdW-DF2": [-0.14, 0.66, 5.8, 7.0, 7.9], "r²SCAN+rVV10": [0.23, 0.85, 3.8, 5.3, 6.4], "optB88-vdW": [-0.08, 0.69, 5.5, 6.7, 7.6], "RPBE": [-0.96, 0.73, 5.1, 6.4, 7.4], "bonds_at_the_saddle": "Cu–O 2.03 Å, O–H 1.48 Å", "log10_prefactor": 12.8}, {"step": "Cu(acac)2* → Cu(acac)2(g)", "rev-vdW-DF2": [1.55, 1.55, 1.6, 4.4, 6.4], "r²SCAN+rVV10": [2.0, 2.0, -3.2, 0.4, 2.9], "optB88-vdW": [1.8, 1.8, -1.0, 2.2, 4.5], "RPBE": [-0.94, 0.0, 13.0, 13.1, 13.1], "log10_prefactor": 18.0}], "H2O2*": [{"step": "acac* + H2O2* → Hacac* + OOH*", "rev-vdW-DF2": [-0.2, 0.0, 13.0, 12.8, 12.4], "r²SCAN+rVV10": [-0.1, 0.0, 12.4, 12.1, 11.8], "optB88-vdW": [-0.19, 0.0, 13.0, 12.9, 12.5], "RPBE": [-0.18, 0.03, 10.9, 10.8, 10.7], "bonds_at_the_saddle": "O–H 1.40 Å, O–H 1.10 Å", "log10_prefactor": 12.8}, {"step": "H2O2* → 2 OH*", "values": "as above"}, {"step": "H2O2* → H2O2(g)", "rev-vdW-DF2": [0.38, 0.38, 11.4, 12.0, 12.3], "r²SCAN+rVV10": [0.54, 0.54, 9.8, 10.6, 11.2], "optB88-vdW": [0.42, 0.42, 11.1, 11.7, 12.1], "RPBE": [-0.07, 0.0, 13.0, 13.1, 13.1], "log10_prefactor": 15.3}], "acac*": [{"step": "acac* + H2O2* → Hacac* + OOH*", "values": "as above"}, {"step": "acac* + O* → CH3C(O)CHC(CH2)O* + OH*", "values": "as above"}, {"step": "acac* → CH3C(O)CHC(CH2)O* + H*", "rev-vdW-DF2": [0.44, 1.16, 1.4, 3.2, 4.5], "r²SCAN+rVV10": [0.18, 1.05, 2.5, 4.1, 5.3], "optB88-vdW": [0.57, 1.29, -0.1, 2.0, 3.5], "RPBE": [0.95, 1.57, -3.0, -0.4, 1.4], "bonds_at_the_saddle": "C–H 1.68 Å", "log10_prefactor": 13.4}]}, "the_precursor_alone": {"about": "One dose and purge of the precursor on the clean face at 400 °C, in rev-vdW-DF2's simulation.", "gases_given_off_less_taken_up_per_nm2": {"CH2CO(g)": 6.4, "Cu(acac)2(g)": -5.8, "Hacac(g)": 5.2, "H2O(g)": 2.4, "CH3CCH(g)": 2.2, "H2(g)": 0.94, "CO(g)": 0.016}, "left_on_each_nm2": {"CH3C(C)O*": 2.9, "CH2CC*": 1.2, "O*": 1.1, "CH3CC*": 0.085, "CH3C(CH)O*": 0.054}, "one_of_its_routes": "Cu(acac)2(g) → Cu(s) + 4/3 Hacac(g) + 2/3 CH3C(C)O* + 2/3 CH2CO(g)", "steps": [{"step": "Cu(acac)2(g) → Cu(acac)2*", "values": "as above"}, {"step": "Cu(acac)2* → Cu(acac)* + acac*", "values": "as above"}, {"step": "Cu(acac)* → Cu* + acac*", "values": "as above"}, {"step": "acac* → CH3C(O)CHC(CH2)O* + H*", "times": "2/3", "values": "as above"}, {"step": "CH3C(O)CHC(CH2)O* → CH3C(CH)O* + CH2CO*", "times": "2/3", "values": "as above"}, {"step": "CH3C(CH)O* → CH3C(C)O* + H*", "times": "2/3", "values": "as above"}, {"step": "acac* + H* → Hacac*", "times": "4/3", "rev-vdW-DF2": [-0.1, 0.94, 4.2, 5.8, 7.0], "r²SCAN+rVV10": [0.28, 1.18, 1.6, 3.7, 5.2], "optB88-vdW": [-0.1, 0.99, 3.6, 5.4, 6.6], "RPBE": [-0.41, 1.01, 3.3, 5.1, 6.4], "bonds_at_the_saddle": "O–H 1.42 Å", "log10_prefactor": 14.1}, {"step": "Hacac* → Hacac(g)", "times": "4/3", "rev-vdW-DF2": [0.58, 0.58, 10.8, 11.7, 12.3], "r²SCAN+rVV10": [0.81, 0.81, 8.3, 9.7, 10.6], "optB88-vdW": [0.73, 0.73, 9.2, 10.4, 11.2], "RPBE": [-0.42, 0.0, 13.0, 13.1, 13.1], "log10_prefactor": 16.8}, {"step": "CH2CO* → CH2CO(g)", "times": "2/3", "values": "as above"}, {"step": "Cu* → Cu(s)", "values": "as above"}]}, "by_thermodynamics": {"about": "Each reactant's most favourable overall reaction by itself or with the film, whatever its rate, among the calculated solids and this network's gases, by rev-vdW-DF2's free energy at 300 °C.", "Cu(acac)2": {"reaction": "Cu(acac)2(g) → Cu(s) + 9/2 C(s) + 2 CO2(g) + 7/2 CH4(g)", "electronic energy, and free energy at 200, 300 and 400 °C with each gas at 1 bar, in eV": {"rev-vdW-DF2": [-3.47, -6.43, -6.98, -7.52], "r²SCAN+rVV10": [-3.21, -6.17, -6.73, -7.27], "optB88-vdW": [-3.44, -6.4, -6.96, -7.5], "RPBE": [-3.61, -6.57, -7.13, -7.67]}, "agreement": "The functionals agree on the sign at 300 °C, where they differ by up to 0.40 eV, or 6% of its mean size."}, "H2O2": {"reaction": "2 Cu(s) + H2O2(g) → Cu2O(s) + H2O(g)", "electronic energy, and free energy at 200, 300 and 400 °C with each gas at 1 bar, in eV": {"rev-vdW-DF2": [-2.42, -2.42, -2.41, -2.4], "r²SCAN+rVV10": [-2.62, -2.61, -2.61, -2.6], "optB88-vdW": [-2.62, -2.61, -2.6, -2.6], "RPBE": [-2.12, -2.12, -2.11, -2.1]}, "agreement": "The functionals agree on the sign at 300 °C, where they differ by up to 0.50 eV, or 21% of its mean size."}}, "decomposition_in_the_gas": {"method": "Single points in Gaussian bases in our DFT code, on PBE0-D3(BJ) structures, for the single steps that a search with the learned potential OrbMol-v2 found likeliest. Saddles have transition-state theory's rates, and bonds that break without one a ceiling, from rejoining at every collision. The rates are for 10 Pa of the vapour in 100 Pa of N2, and are forward ones alone, so less is lost where the products rejoin. Surfaces, chains and routes of several steps aren't counted, and can be far faster. Against 5 measured rates of silanes' and aluminium alkyls' eliminations at high pressure, the rates were off by a mean factor of 18.1 in ωB97M-V, 19.8 in PBE0-D3(BJ) and 86.0 in r²SCAN-D4. As free-energy barriers, in ωB97M-V, 8 differences between them of over 0.2 eV (0.68 on average) were 29% off, and 100% had the right sign. So ωB97M-V missed our pass mark (tenfold, with differences under 50% off and 85% right in sign). No transition metal's rate was checked, nor the slowing at low pressure. These rates aren't in the simulation.", "Cu(acac)2": {"fastest_at_400_°C": "Cu(acac)2 → Cu(acac) + acac", "log10 of a ceiling on the calculated channels' forward rate per second at 200, 300 and 400 °C": {"ωB97M-V": [-11.2, -6.0, -2.1], "PBE0-D3(BJ)": [-11.6, -6.8, -3.0], "r²SCAN-D4": [-8.2, -4.2, -1.4], "ωB97M(2)": [-9.2, -4.1, -0.4]}}, "H2O2": {"fastest_at_400_°C": "H2O2 → 2 OH", "doubts": ["The total lacks H2O2 → H2 + O2, which has no rate but may be faster."], "log10 of a ceiling on the calculated channels' forward rate per second at 200, 300 and 400 °C": {"ωB97M-V": [-11.9, -8.1, -5.5], "PBE0-D3(BJ)": [-11.1, -7.5, -4.9], "r²SCAN-D4": [-10.5, -7.0, -4.5], "ωB97M(2)": [-12.1, -8.3, -5.6], "CCSD(T)": [-11.5, -7.8, -5.2]}}}}, "simulated_growth": {"about": "Simulated every 25 °C. Growth is the metal's atoms a nm² in the last cycle, and counts from 0.15. It's unlimited, as in chemical vapour deposition, if it's over 30 or if a dose of the precursor by itself still deposits over a quarter as much after 200 to 1,900 s of it, on the shared steps, which lack any traps or routes that this cycle's add. That deposit may then still be changing, by tenfold or more. What one reactant deposits otherwise is named at about that share, and etching is a net loss of the metal. Such rates assume an endless supply of gas. Self-limited growth needn't be saturated, since the cycle may clear the residues that stop a reactant by itself. A window is where growth is self-limited, the metal's share of the deposit is within 9 at.% of the film's, the precursor doesn't go on depositing with its residues, and no foreign solid is named. One is named only if it's favoured at the end of every dose (in unlimited growth, of the precursor's), among the elements and the incomplete set of compounds, nearly all binary, that were calculated. The face also has to hold over one atom a nm² of each of its foreign elements, even if only in whole ligands, so a solid may be favoured within a window too. Of several, the one that gains most for each of its atoms is named, though another may be more stable. Wherever growth passed those tests as self-limited, up to five cycles were also run with the precursor's dose 100 times as long, and likewise with that of any co-reactant with Al or Zn. The precursor's part of a deposit is its metal, and that co-reactant's is all the rest. Unless that part was then under 4.5 atoms a nm², or under 7.5 times the usual growth, whole runs followed with the dose 10 and 100 times as long, and one that swings gives its mean. A rise from one length to the next is steep if each usual dose's length adds over 0.15 atoms a nm², and over a quarter of the usual growth. Growth doesn't count as self-limited where that part passes 45 atoms a nm² (80 for the precursor on a metal, with a co-reactant of Si or B, or with one of Al or Zn where the precursor alone deposits under 0.15) with or after a steep rise, even if it then levels off. Where the hundredfold dose gave under 45, but over 13.5 and over 22.5 times the usual growth, a dose 1,000 times as long was run too, which counts only if its own rise is steep. All those runs start from the clean face, which a longer dose can poison sooner, so a rise can be missed. The amounts are given up to 400 °C, and not for the further runs. All four functionals put every checked deposition from a halide, a carbonyl or RuO4 too far uphill, by about half of its enthalpy's mean size, so a lack of growth, or etching, may be false even where they agree.", "doubt": "At 275 to 325 °C in rev-vdW-DF2; 300 to 350 °C in r²SCAN+rVV10; 325 to 350 °C in optB88-vdW the deposit rises in step with the precursor's dose, though the precursor alone deposits almost nothing. That run has only the shared steps, and may crowd the precursor's own O, N or Si differently, so either result may be false. As the precursor lands, a ligand already lets go of much of its hold on the metal, so its binding includes that, and its first barriers aren't those of the whole molecule. Whether a search finds such a form is partly chance, and can make similar precursors' binding differ by over 2 eV. The precursor's carbon has no sink in the model's main runs, so any that stays shuts the face, and limits the growth by assumption. A lack of deposition by the precursor alone, or a window's upper end, is therefore no sign that it's stable. In the other limit, if its carbon can also become graphite with no barrier, which may be too easy, the precursor alone first goes on depositing at 450 °C in rev-vdW-DF2. Only bare C atoms and chains become graphite, so any other fragments can jam the face, and delay that by over 100 K. Near or below the simulated amounts of O*, DFT's layers rebuild the face or react, so their saturation is unsure, and a real face may go on reacting. Whether rev-vdW-DF2 has a window rests on which adsorbates are assumed to crowd each other.", "rev-vdW-DF2": {"outcomes": {"50 to 75 °C": "no growth of Cu, with solid C favoured", "100 °C": "self-limited growth, with solid C favoured", "125 to 175 °C": "self-limited growth", "200 to 225 °C": "self-limited growth, with solid C favoured", "250 °C": "self-limited growth", "275 to 325 °C": "growth; the deposit rises steeply with a longer dose of Cu(acac)2, to several layers", "350 to 650 °C": "unlimited growth, with solid C favoured"}, "°C": [100, 150, 200, 250, 300, 350, 400], "Cu in a cycle": [2.6, 2.7, 3.3, 4.5, 9.6, 67, 480], "Cu from the precursor alone, with no sink for its carbon": [0, 0.023, 0, 0, 0, 0.013, 0], "Cu from the precursor alone, if its residues can form solids, and its carbon graphite, with no barrier": [0, 0.023, 0, 0, 0, 0.013, 0], "atoms a nm² in a cycle with longer doses of Cu(acac)2": {"250 °C": {"times as long": [1, 10, 100], "Cu": [4.5, 7.2, 35]}, "275 °C": {"times as long": [1, 10, 100], "Cu": [5.5, 18, 150]}, "300 °C": {"times as long": [1, 10, 100], "Cu": [9.6, 60, 580]}, "325 °C": {"times as long": [1, 10, 100], "Cu": [23, 200, 2000]}}, "still_changing_in_the_last_cycle": "75 °C", "earlier_cycles_that_did_grow_where_the_last_doesn't,_if_ten_or_more": {"50 °C": 50, "75 °C": 44}, "C left in broken ligands by its first dose": [0.7, 4.1, 11, 17, 17, 14, 13], "at_75_°C_where_the_cycles_give_no_growth": {"left_on_each_nm2": {"O*": 7.4, "CH3C(O)O*": 6.2}, "most_limiting_step": "CH2C(O)O* → CO2* + CH2*, in the dose and purge of H2O2. Its barrier on the bare face is 1.08 eV. Made ten times faster both ways, it raises the growth a few cycles later from 0.11 to 0.78, the most of 27 tried that pile up no residue. Over the last 20 of 200 more cycles the mean growth is 1.4 with that haste, and 0.12 without."}}, "r²SCAN+rVV10": {"outcomes": {"50 to 75 °C": "no growth of Cu, with solid C favoured", "100 to 225 °C": "self-limited growth, with solid C favoured", "250 to 275 °C": "self-limited growth", "300 to 350 °C": "growth; the deposit rises steeply with a longer dose of Cu(acac)2, to several layers", "375 to 650 °C": "unlimited growth, with solid C favoured"}, "°C": [100, 150, 200, 250, 300, 350, 400], "Cu in a cycle": [0.18, 1.6, 1.9, 2.6, 4.0, 15, 99], "Cu from the precursor alone, with no sink for its carbon": [0, 0, 0.015, 0, 0, 0, 0.0055], "Cu from the precursor alone, if its residues can form solids, and its carbon graphite, with no barrier": [0, 0, 0.015, 0, 0, 0, 0.0079], "atoms a nm² in a cycle with longer doses of Cu(acac)2": {"275 °C": {"times as long": [1, 10, 100], "Cu": [3.1, 5.8, 33]}, "300 °C": {"times as long": [1, 10, 100], "Cu": [4.0, 14, 120]}, "325 °C": {"times as long": [1, 10, 100], "Cu": [6.5, 41, 400]}, "350 °C": {"times as long": [1, 10, 100], "Cu": [15, 130, 1200]}}, "still_changing_in_the_last_cycle": "150 °C", "C left in broken ligands by its first dose": [6.8, 13, 16, 13, 17, 17, 16], "at_75_°C_where_the_cycles_give_no_growth": {"left_on_each_nm2": {"O*": 8.8, "CH3C(O)O*": 5.6, "CH3C(CH)O*": 0.25, "CH3C(C)O*": 0.19}, "most_limiting_step": "None was found within a few cycles, but making CH2C(O)O* → CO2* + CH2* ten times faster both ways helps later. Over the last 20 of 200 more cycles the mean growth is 0.048 with that haste, and 0.011 without. No other step was followed so long."}}, "optB88-vdW": {"outcomes": {"50 to 75 °C": "no growth of Cu, with solid C favoured", "100 °C": "self-limited growth, with solid C favoured", "125 to 300 °C": "self-limited growth", "325 to 350 °C": "growth; the deposit rises steeply with a longer dose of Cu(acac)2, to several layers", "375 to 650 °C": "unlimited growth, with solid C favoured"}, "°C": [100, 150, 200, 250, 300, 350, 400], "Cu in a cycle": [0.26, 2.9, 3.2, 4.1, 5.0, 15, 100], "Cu from the precursor alone, with no sink for its carbon": [0, 0.022, 0, 0, 0, 0.019, 0.014], "Cu from the precursor alone, if its residues can form solids, and its carbon graphite, with no barrier": [0, 0.022, 0, 0, 0, 0.022, 0.019], "atoms a nm² in a cycle with longer doses of Cu(acac)2": {"300 °C": {"times as long": [1, 10, 100], "Cu": [5.0, 12, 82]}, "325 °C": {"times as long": [1, 10, 100], "Cu": [7.5, 34, 310]}, "350 °C": {"times as long": [1, 10, 100], "Cu": [15, 110, 1100]}}, "earlier_cycles_that_did_grow_where_the_last_doesn't,_if_ten_or_more": {"50 °C": 52, "75 °C": 31}, "C left in broken ligands by its first dose": [0.034, 0.45, 4.9, 16, 17, 15, 12], "at_75_°C_where_the_cycles_give_no_growth": {"left_on_each_nm2": {"O*": 8.5, "CH3C(O)O*": 6.4}, "most_limiting_step": "CH2C(O)O* → CO2* + CH2*, in the dose and purge of H2O2. Its barrier on the bare face is 1.11 eV. Made ten times faster both ways, it raises the growth a few cycles later from 0.0019 to 0.033, the most of 21 tried that pile up no residue. Over the last 20 of 200 more cycles the mean growth is 0.032 with that haste, and 0.0019 without."}}, "RPBE": {"outcomes": {"50 to 100 °C": "no growth of Cu", "125 to 375 °C": "no growth of Cu, with solid Cu2O favoured", "400 to 650 °C": "no growth of Cu"}, "°C": [100, 150, 200, 250, 300, 350, 400], "Cu in a cycle": [0, 0, 0, 0, 0, 0, 0], "Cu from the precursor alone, with no sink for its carbon": [0, 0, 0, 0, 0, 0, 0], "Cu from the precursor alone, if its residues can form solids, and its carbon graphite, with no barrier": [0, 0, 0, 0, 0, 0, 0], "C left in broken ligands by its first dose": [0, 0, 0, 0, 0, 0, 0], "at_400_°C_where_the_cycles_give_no_growth": {"left_on_each_nm2": {"O*": 6.7}, "most_limiting_step": "Cu(acac)2* → Cu(acac)* + acac*, in the dose and purge of Cu(acac)2. Its barrier on the bare face is 0.00 eV. Made ten times faster both ways, it raises the growth a few cycles later from 1.9e-08 to 9.3e-08, the most of 41 tried that pile up no residue. Over the last 20 of 200 more cycles the mean growth is 9.3e-08 with that haste, and 1.9e-08 without."}}, "rev-vdW-DF2, if every adsorbate crowds every other": {"50 to 150 °C": "no growth of Cu, with solid CuO favoured", "175 to 200 °C": "no growth of Cu, with solid C favoured", "225 to 375 °C": "no growth of Cu, with solid CuO favoured", "400 to 425 °C": "no growth of Cu, with solid Cu2O favoured", "450 to 650 °C": "unlimited growth, with solid C favoured"}}, "one_simulated_cycle": {"about": "Cycle 4 of rev-vdW-DF2's simulation at 250 °C, on each nm². Only the largest amounts are given.", "doses": [{"dose": "Cu(acac)2", "gases_given_off_less_taken_up": {"H2O(g)": 8.7, "CH2CO(g)": 4.7, "Cu(acac)2(g)": -4.5, "CO(g)": 3.2, "CH3C(O)CHCO(g)": 1.8, "Hacac(g)": 1.5, "CO2(g)": 1.0}, "left_after_its_purge": {"CH3CC*": 3.1, "C2*": 0.53, "CH3C(O)O*": 0.41, "CHC*": 0.27, "CH2CC*": 0.066}}, {"dose": "H2O2", "gases_given_off_less_taken_up": {"H2O(g)": 40, "H2O2(g)": -35, "CO2(g)": 9.9, "CO(g)": 1.8, "HCHO(g)": 0.17, "CH3C(O)CHO(g)": 0.043, "C2H4(g)": 0.02}, "left_after_its_purge": {"O*": 8.6}}]}, "simulated_window_up_to_400_°C": {"rev-vdW-DF2": "125 to 175 and 250 °C", "r²SCAN+rVV10": "250 to 275 °C", "optB88-vdW": "125 to 300 °C", "RPBE": "none", "agreement": "The functionals disagree on whether there is one.", "rev-vdW-DF2, if every adsorbate crowds every other": "none", "what the precursor's own deposition leaves of each window if its carbon can also become graphite with no barrier": {"rev-vdW-DF2": "125 to 175 and 250 °C", "r²SCAN+rVV10": "250 to 275 °C", "optB88-vdW": "125 to 300 °C"}, "solids_within_a_cycle": "At 250 °C rev-vdW-DF2 favours solid C after Cu(acac)2, by 1.55 eV an atom; and CuO after H2O2, by 0.22 eV an atom. The model keeps such atoms on top, for another dose to remove, so a real film may be less pure, or that solid.", "self-limited growth, without the window's other conditions": {"rev-vdW-DF2": "100 to 250 °C", "r²SCAN+rVV10": "100 to 275 °C", "optB88-vdW": "100 to 300 °C", "RPBE": "none"}}}